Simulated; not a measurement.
{"formula": "Fe3Rh4Ge", "space_group": "P4/mmm", "property": "optical response and colour of a metal", "method": {"name": "r²SCAN", "program": "dft", "known_error": "In our tests on 21 metals, its reflectance near 633 nm missed the measured one by 4 percentage points in the median, but by 19 to 28 in copper, TiN and AuAl₂, and in an earlier test by 38 in VN."}, "notes": ["The spectrum is that of independent particles, without local fields or spin–orbit coupling. The free electrons' damping isn't calculated, but taken as 0.1 eV. The transitions between bands are smeared by 0.1 eV, and their lifetimes, which would smooth peaks and dips, are left out.", "A reflectance is a flat surface's at normal incidence, and the colour is that of its mirror reflection in daylight. They and ε are means over polarisations. The film is free-standing and has that mean ε, and the sunlight is AM1.5G. The sphere is far smaller than the wavelength, and a value for a range is a mean over photon energy.", "These are the figures of the magnetic order that is given, and can change much with that order. The plasma energy and colour can be far off if the moments are false.", "The lowest plasmon is taken as the first energy at which ε₁ rises through zero with an ε₂ under 2, or under 5 if that zero is sharp. The strongest peak of energy loss can lie far higher. Over 8 eV ε₁ often grazes zero, so the plasmon can be many eV wide, and another zero could have counted. Its energy hasn't been tested against measurement.", "The remaining notes are on the crystal's structure and ground state.", "r²SCAN puts the magnetic metals Cr, Fe and Co too low in energy beside many of their compounds, so one that has been made can seem unstable, most of all where that element is among its competing phases.", "r²SCAN can give a metal moments that are too large, or that the real one lacks, and can choose the wrong order."], "caution": "The crystal's structure or ground state is in some doubt; see the notes after the results.", "structure": {"cell": {"a": 4.051, "c": 6.499}, "sites": [["Fe", "1a", 0, 0, 0], ["Fe", "1b", 0, 0, 0.5], ["Fe", "1c", 0.5, 0.5, 0], ["Rh", "4i", 0, 0.5, 0.2545], ["Ge", "1d", 0.5, 0.5, 0.5]], "relaxed_in": "r²SCAN", "starting_structure": "a calculated one from the Alexandria database"}, "values": {"unscreened_plasma_energy_of_free_electrons_eV": 3.35, "least_unscreened_plasma_energy_over_polarisations_eV": 2.42, "polarisation_of_plasmon_and_onset": "along c", "lowest_plasmon_eV": 17.68, "interband_onset_eV": null, "reflectance_percent": {"450 nm": 64, "550 nm": 63, "633 nm": 62, "650 nm": 63}, "permittivity_at_633_nm": {"ε1": 1.3, "ε2": 36}, "interband_ε2": {"0.5 eV": 23, "0.75 eV": 34, "1 eV": 35, "1.25 eV": 46, "1.5 eV": 46, "2 eV": 35, "3 eV": 19, "5 eV": 7.6}, "colour_CIELAB": {"L*": 83, "a*": 0, "b*": -1, "C*": 1}, "sunlight_absorbed_by_an_opaque_piece_percent": 38, "daylight_through_a_10_nm_film_percent": 12, "width_of_hyperbolic_range_eV": 0.04, "absorption_of_a_small_sphere_in_water_um2_per_um3": {"400 to 700 nm": 9.5, "700 to 1350 nm": 2.6}, "mean_interband_ε2_from_800_to_2500_nm": 38}, "ground_state": {"method": "r²SCAN", "program": "dft", "energy_above_hull_meV_per_atom": 20, "magnetic_order": "ferrimagnetic", "kind_of_order_is_decided_in_this_method": false}, "notes_on_the_results": {"notes": ["The free electrons' plasma energy is 3.35 eV (2.4 across c and 4.7 along c). The plasmon is given for light polarised along c, where the crystal conducts best. That polarisation's ε₁ first rises through zero at 0.65 eV, but with an ε₂ of 39 that is too damped to count as a plasmon. The lowest zero that is sharp, or has little loss, is the plasmon at 17.68 eV.", "Up to 8 eV, the mean ε₂ of the transitions between bands has a local peak of 48 at 1.4 eV. For light polarised along c, the ε₂ of the transitions between bands is already over 1 at 0.3 eV, the lowest energy that is looked at, so no onset is given. A clear window, in which it stays under 1 just above the plasmon, is looked for only where the plasmon lies under 5 eV.", "The absorption of a small sphere of it in water has no strong, clear peak between 0.5 and 5 eV, but rises to 70 μm² per μm³ by 5 eV. The sphere's plasmon needs ε₁ near −3.5 and a small ε₂.", "From 0.3 eV, the lowest energy that is looked at, to 0.64 eV, ε₁ is negative for one polarisation and positive for another. But to count as hyperbolic it has to be larger in size than ε₂ in both, and no such range is 0.05 eV wide. Within that stretch it comes nearest at 0.46 eV, where ε is 33 + 30i across c and −40 + 36i along c.", "The remaining notes are on the crystal's structure and ground state.", "The magnetic order is undecided, since the lowest states are too close to rank with confidence."]}, "run_times": {"this_property": ["r²SCAN single point with independent-particle optics (8 atoms, 810 k-points, 405-point k-mesh for the optics, 138 bands, k·p interpolation between the k-points, spin-polarised): 2.2 min on 4 vCPUs (AMD EPYC)."]}}